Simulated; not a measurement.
{"formula": "CaY3Mg2", "space_group": "P4/mmm", "property": "relaxed structure and formation energy", "method": {"name": "r²SCAN", "program": "dft", "known_error": "On alloys and other crystals with few anions or none in our tests, it missed measured formation enthalpies by 0.05 eV per atom and volumes by 1.5% on average. Its competing phases and elements may have used any of our builds. Put on one zero, their energies agreed within 0.13 meV per atom in nine of ten, but about one magnetic run in fifty ended in another state."}, "notes": ["A learned potential took the relaxation's first steps, and DFT finished it. No distortion of lower symmetry was looked for, except any that an order of spins or orbitals brings, so the crystal may be unstable against one.", "The hull is built from a list of measured and predicted phases of these elements, in the same method. Most of those were relaxed by a learned potential and then loosely by DFT, which in a few left the potential's cell as it was.", "In our tests the cohesive energies of 22 transition metals missed by 0.4 eV per atom on average, and a compound carries its elements' errors in proportion.", "The states at the Fermi level are averaged over about 0.1 eV.", "A label such as Y1 counts that element's sites, in the structure's order.", "The formation energy is relative to fcc Ca, hcp Y (ferromagnetic in r²SCAN, unlike the real metal; the moments lower that metal by about 40 meV per Y atom) and hcp Mg.", "Our list of phases has no other structure of this formula, so none was compared."], "caution": "Some of these results are doubtful; see the notes after them.", "structure": {"cell": {"a": 3.81, "c": 12.831}, "sites": [["Ca", "1a", 0, 0, 0], ["Y", "1d", 0.5, 0.5, 0.5], ["Y", "2h", 0.5, 0.5, 0.2091], ["Mg", "2g", 0, 0, 0.3542]], "relaxed_in": "r²SCAN", "before_relaxation": {"source": "a calculated one from the Alexandria database", "space_group": "P4/mmm", "cell": {"a": 3.804, "c": 12.678}, "sites": [["Ca", "1a", 0, 0, 0], ["Y", "1d", 0.5, 0.5, 0.5], ["Y", "2h", 0.5, 0.5, 0.2082], ["Mg", "2g", 0, 0, 0.3529]]}}, "values": {"formation_energy_eV_per_atom": -0.023, "energy_above_hull_meV_per_atom": 52, "cohesive_energy_eV_per_atom": 3.0, "band_gap_eV": 0.0, "states_at_fermi_level_per_eV_per_atom": 1.08, "unenhanced_sommerfeld_coefficient_mJ_per_K2_per_mol_of_atoms": 2.55, "density_g_per_cm3": 3.17, "volume_Å3_per_atom": 31.05, "magnetic_order": "antiferromagnetic", "kind_of_order_is_decided_in_this_method": false, "net_moment_μB_per_formula_unit": 0.0, "dimensions_of_bonding": 3, "is_polar": false, "nearest_neighbours_Å": {"Y–Mg": 3.27, "Ca–Y": 3.8}, "neighbours": {"Ca": "8 Y at 3.80 Å and 4 Ca at 3.81 Å [cuboctahedron]", "Y1": "8 Mg at 3.28 Å and 6 Y (2 at 3.73 and 4 at 3.81 Å)", "Y2": "4 Mg at 3.27 Å, 5 Y (1 at 3.73 and 4 at 3.81 Å) and 4 Ca at 3.80 Å", "Mg": "8 Y (4 at 3.27 and 4 at 3.28 Å)"}, "shortest_distances_of_other_pairs_Å": {"Mg–Mg": 3.74}, "lowest_mixture_of_other_formulas": [{"formula": "YMg", "space_group": "Pm-3m", "share_of_atoms": 0.667, "formation_energy_eV_per_atom": -0.112, "structure_is_from": "the Materials Project"}, {"formula": "Ca", "share_of_atoms": 0.167}, {"formula": "Y", "share_of_atoms": 0.167}], "energy_above_that_mixture_meV_per_atom": 52}, "notes_on_the_results": {"notes": ["The magnetic order is undecided, since the lowest states are too close to rank with confidence. DFT often gives a metal weak moments that the real one lacks, so this one's may not be real.", "In its magnetic order, a distortion strains the crystal by up to 0.5%, which is averaged out in the structure that is given."]}, "run_times": {"relaxation_and_ground_state": ["The learned potential PET-MAD, first guess at the structure, which DFT may not use (6 atoms): 13 s on 4 vCPUs (AMD EPYC).", "r²SCAN single point, 12 runs: from 9 s (6 atoms, 256 k-points, light settings) to 67 s (12 atoms, 128 k-points, spin-polarised, light settings) on 4 vCPUs (AMD EPYC), summing to 7.2 min.", "r²SCAN single point, 7 runs (12 atoms, spin-polarised): from 16 s (128 k-points, light settings) to 31 s (256 k-points) on 16 vCPUs (AMD EPYC), summing to 2.5 min.", "r²SCAN relaxation, 2 runs (spin-polarised): 12 s (6 atoms, 196 k-points, 4 steps) and 45 s (12 atoms, 256 k-points, 5 steps) on 16 vCPUs (AMD EPYC).", "r²SCAN single point with band energies (12 atoms, 256 k-points, bands at 132 k-points, spin-polarised): 88 s on 16 vCPUs (AMD EPYC).", "Together these used 1.8 vCPU-hours."]}}